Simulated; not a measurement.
{"formula": "CeBi2MnO6", "space_group": "R3", "property": "relaxed structure and formation energy", "method": {"name": "r²SCAN+U (U = 1 eV on Ce and 1.7 eV on Mn)", "program": "dft", "known_error": "On oxides and halides of Ce and uranium in our tests, it missed measured formation enthalpies by 0.04 eV per atom on average."}, "notes": ["A learned potential took the relaxation's first steps, and DFT finished it. No distortion of lower symmetry was looked for, except any that an order of spins or orbitals brings, so the crystal may be unstable against one.", "The values with spin–orbit coupling rest on a further run, with no atom moved and the spins started along c. All the others leave it out. Without spin–orbit coupling, the formation energy of a compound of Pb or Bi is probably too low.", "The hull is built from a list of measured and predicted phases of these elements, in the same method. Most of those were relaxed by a learned potential and then loosely by DFT, which in a few left the potential's cell as it was.", "The energies of the metals with a U, and of O₂, F₂ and Cl₂, each have a shift that is fitted to measured formation enthalpies.", "A label such as Bi1 counts that element's sites, in the structure's order.", "Our list of phases has no other structure of this formula, so none was compared.", "The formation energy isn't corrected for spin–orbit coupling.", "In our tests on oxides of divalent Mn or Ni, the gap in r²SCAN with a U was mostly too narrow, by up to 1.8 eV.", "r²SCAN+U can choose the wrong magnetic order, or give one to a crystal that really has none."], "structure": {"cell": {"a": 5.975, "c": 14.685}, "sites": [["Ce", "3a", 0, 0, 0], ["Bi", "3a", 0, 0, 0.2174], ["Bi", "3a", 0, 0, 0.717], ["Mn", "3a", 0, 0, 0.5004], ["O", "9b", 0.0355, 0.6189, 0.778], ["O", "9b", 0.0398, 0.2898, 0.6106]], "relaxed_in": "r²SCAN+U (U = 1 eV on Ce and 1.7 eV on Mn)", "before_relaxation": {"source": "a calculated one from the Alexandria database", "space_group": "R3", "cell": {"a": 5.972, "c": 15.057}, "sites": [["Ce", "3a", 0, 0, 0], ["Bi", "3a", 0, 0, 0.215], ["Bi", "3a", 0, 0, 0.7151], ["Mn", "3a", 0, 0, 0.5], ["O", "9b", 0.0331, 0.6273, 0.7736], ["O", "9b", 0.0341, 0.2955, 0.6068]]}}, "values": {"formation_energy_eV_per_atom": -2.102, "energy_above_hull_meV_per_atom": 119, "band_gap_eV": 1.31, "gap_is_direct": true, "least_direct_gap_eV": 1.31, "density_g_per_cm3": 7.78, "volume_Å3_per_atom": 15.13, "magnetic_order": "ferromagnetic", "kind_of_order_is_decided_in_this_method": true, "net_moment_μB_per_formula_unit": 5.0, "band_gap_with_spin_orbit_eV": 1.25, "dimensions_of_bonding": 3, "is_polar": true, "nearest_neighbours_Å": {"Mn–O": 2.16, "Ce–O": 2.21, "Bi–O": 2.25}, "neighbours": {"Ce": "6 O (3 at 2.21 and 3 at 2.33 Å) [CeO₆ octahedron, angles 76 to 107°]", "Bi1": "6 O (3 at 2.27 and 3 at 2.53 Å)", "Bi2": "6 O (3 at 2.25 and 3 at 2.55 Å)", "Mn": "6 O (3 at 2.16 and 3 at 2.29 Å) [MnO₆ octahedron, angles 76 to 107°]", "O1": "1 Mn at 2.16 Å, 2 Bi at 2.27 and 2.55 Å and 1 Ce at 2.33 Å", "O2": "1 Ce at 2.21 Å, 2 Bi at 2.25 and 2.53 Å and 1 Mn at 2.29 Å"}, "shortest_distances_of_other_pairs_Å": {"Bi–Mn": 3.18, "Ce–Bi": 3.19}, "lowest_mixture_of_other_formulas": [{"formula": "Bi2O3", "space_group": "P2_1/c", "share_of_atoms": 0.444, "formation_energy_eV_per_atom": -1.373, "structure_is_from": "the Materials Project"}, {"formula": "CeO2", "space_group": "Fm-3m", "share_of_atoms": 0.3, "formation_energy_eV_per_atom": -3.768, "structure_is_from": "the Materials Project"}, {"formula": "Mn3O4", "space_group": "I4_1/amd", "share_of_atoms": 0.233, "formation_energy_eV_per_atom": -2.061}, {"formula": "Bi", "share_of_atoms": 0.022}], "energy_above_that_mixture_meV_per_atom": 119}, "notes_on_the_results": {"notes": ["Through its 6 O, Ce shares a face with 1 Bi, edges with 3 Bi, and corners with 3 Bi and 6 Mn. Through its 6 O, Bi1 shares a face with 1 Ce, edges with 3 Mn, and corners with 3 Ce and 6 Bi (Bi–O–Bi 123 to 124°). Through its 6 O, Bi2 shares a face with 1 Mn, edges with 3 Ce, and corners with 6 Bi (Bi–O–Bi 123 to 124°) and 3 Mn. Through its 6 O, Mn shares a face with 1 Bi, edges with 3 Bi, and corners with 6 Ce and 3 Bi.", "The formation energy is relative to Ce's fitted energy, rhombohedral Bi, Mn's fitted energy and O₂'s fitted energy.", "Occupations of the f and d shells' natural orbitals, out of 1 for each spin, with U = 1 eV on Ce and 1.7 eV on Mn: Ce, majority 0.12 × 3, 0.05, 0.04 × 2, 0.01 and minority 0.10, 0.09 × 2, 0.04, 0.03 × 2, 0.01; Mn, majority 1.00 × 2, 0.99, 0.98 × 2 and minority 0.08 × 2, 0.03 × 3.", "The band gap is direct, at a point near k = (0.02, −0.02, 1.18). Both edges of the gap belong to the majority spin. The conduction bands are as low at the zone-boundary point k = (0.5, 0, 0.5), to within 0.01 eV. Here k is in the reciprocal axes of the conventional cell."]}, "run_times": {"relaxation_and_ground_state": ["The learned potential PET-OMat, first guess at the structure, which DFT may not use (10 atoms): 11 s on 4 vCPUs (AMD EPYC).", "r²SCAN+U single point, 4 runs (spin-polarised): from 19 s (20 atoms, 25 k-points, light settings) to 31 s (10 atoms, 4×4×4 k-mesh) on 4 vCPUs (Intel Xeon), summing to 96 s.", "r²SCAN+U single point, 6 runs (spin-polarised): from 15 s (20 atoms, 32 k-points, light settings) to 3.2 min (40 atoms, 80 k-points) on 16 vCPUs (Intel Xeon), summing to 7.4 min.", "r²SCAN+U relaxation (10 atoms, 4×4×4 k-mesh, spin-polarised, 10 steps): 73 s on 16 vCPUs (Intel Xeon).", "r²SCAN+U single point with band energies, 2 runs (10 atoms, 320 k-points, spin-polarised): 25 s (bands at 56 k-points) and 37 s (bands at 82 k-points) on 16 vCPUs (Intel Xeon).", "r²SCAN+U single point with band energies (10 atoms, 50 k-points, bands at 12 k-points, spin-polarised): 93 s on 4 vCPUs (Intel Xeon).", "r²SCAN+U+SOC single point with band energies (10 atoms, 50 k-points, bands at 12 k-points): 29 s on 16 vCPUs (Intel Xeon).", "Together these used 2.9 vCPU-hours."]}}